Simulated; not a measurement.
{"formula": "FeP4", "space_group": "P2_1/c", "property": "a U for most anions' p and metals' d shells, and the gap", "method": {"name": "ACBN0, starting from the crystal as relaxed in r²SCAN", "program": "Octopus 16.4; Quantum ESPRESSO 7.5", "run_in": "PBEsol+U by ACBN0", "as_run": ["Octopus calculated a U, less its J, for each shell below, from its own orbitals and occupations by ACBN0, self-consistently in PBEsol, without spin or spin–orbit coupling and with no atom moved."], "by_quantity": ["band gap: PBEsol with ACBN0's U's"], "in_general": "ACBN0 gives most anions' p shells and most metals' filled or filling d shells a U, from their Hartree–Fock energy, self-consistently in PBEsol without spin–orbit coupling. Its orbitals aren't orthogonalised, which can change gaps by 1 eV. A magnet starts from its ground state's order, and its orbitals' states aren't searched. On 67 crystals, four magnetic, our tests missed measured gaps by 0.5 eV on average, and by up to 2.4. Octopus calculates the U's and the bands, and Quantum ESPRESSO checks the gap with the same U's. Our own scripts read the gaps from them."}, "notes": ["Octopus calculated a U, less its J, for each shell below, from its own orbitals and occupations by ACBN0, self-consistently in PBEsol, without spin or spin–orbit coupling and with no atom moved.", "The band edges were sought on the k-mesh, and at the ground state's own edges and nearest valleys."], "values": {"band_gap_by_ACBN0_in_eV": 1.55, "mean_U_of_the_most_electronegative_anion's_p_shell_by_ACBN0_in_eV": 5.9}, "structure": {"cell": {"a": 4.615, "b": 13.641, "c": 6.997, "beta": 101.57}, "sites": [["Fe", "2a", 0, 0, 0], ["Fe", "4e", 0.1426, 0.1695, 0.3812], ["P", "4e", 0.0725, 0.7249, 0.8644], ["P", "4e", 0.1961, 0.5535, 0.2506], ["P", "4e", 0.2636, 0.6129, 0.6953], ["P", "4e", 0.3455, 0.1072, 0.1465], ["P", "4e", 0.3686, 0.056, 0.5706], ["P", "4e", 0.4927, 0.2195, 0.9686]], "relaxed_in": "r²SCAN", "starting_structure": "a calculated one from the Materials Project"}, "notes_on_the_results": {"notes": ["Hubbard U: Fe1 3d 4.40, Fe2 3d 4.17, P1 3p 5.20, P2 3p 5.12, P3 3p 6.79, P4 3p 5.44, P5 3p 6.58 and P6 3p 6.48 eV. No other shell gets one. A state counts towards a U by its share on that shell, so the U is smaller, often by half, where the shell's band mixes with another.", "Band gap: those U's give 1.55 eV (Quantum ESPRESSO, which checks it, gives 1.56 eV). It is indirect, and the least direct one is 1.62 eV. In plain PBEsol, on the same structure, the gap is 0.83 eV."]}, "run_times": {"this_calculation": ["Octopus, PBEsol ACBN0 self-consistent DFT+U ground state with a second run without U (30 atoms, 16 k-points, 28×42×80 real-space grid): 1.7 h on 32 vCPUs (AMD EPYC)."]}}